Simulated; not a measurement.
{"fragment": "SiHI2", "formula": "SiHI2", "face": "MnP-type RhSi(011)", "about": "Part of a network of reactions for the thermal atomic layer deposition of RhSi on itself. The slab was cut from the crystal at rev-vdW-DF2's lattice (a = 5.570, b = 3.107, c = 6.393 Å), and is 7.0 Å thick, with its lowest 50% of atoms held and Si outermost. In rev-vdW-DF2 it had the lowest surface energy of 38 endings of 9 low-index faces that aren't polar, each in its smallest cell, at chemical potentials midway between those of the film's equilibria with its two neighbouring solids. In rev-vdW-DF2's tests of this slab with Cl, CO and an adatom, a finer k-mesh than the energies' moved an energy of adsorption by up to 0.02 eV (1.2%), and more held layers by 0.05 eV (3.8%), where the percentages are of those energies' mean size. The film is taken to be this form of the crystal, though it may grow in another, or be amorphous.", "method": "Plane-wave PAW DFT. rev-vdW-DF2 made the structures and vibrations, from starts that learned potentials proposed, and r²SCAN+rVV10, optB88-vdW and RPBE are single points on those structures. optB88-vdW is close kin to rev-vdW-DF2, so their agreement shows little, and RPBE has no dispersion, so it binds large fragments too weakly. A star marks what is adsorbed. Each fragment is alone in its cell on a clean face, where a film that grows is crowded and rough. Energies are electronic, with no zero-point energy unless they say so. The slab is Rh48Si48, with its lowest 48 atoms held, in a cell of 1.58 nm² by 22.5 Å, with a dipole correction. Its k-mesh is 2×2 shifted for structures and 2×2 shifted for energies, which are extrapolated from a Gaussian smearing of 0.2 eV. Each energy had a search for lower electronic states. rev-vdW-DF2's also tested for a magnet, and the other methods have spin only where it found one. Free molecules and solids were relaxed in rev-vdW-DF2 too, in cells and meshes of their own, and each method has one cutoff for them and the slab. Atoms count as bonded within 1.22 times the sum of their covalent radii plus 0.1 Å, and hollows of different stacking aren't told apart. Wavenumbers are with the slab held still, so by the reduced mass the stretch of a bond to one of its atoms is too low, by up to about half where that atom is much the lighter.", "search": "The learned potential PET-MAD relaxed 112 starts, which were made by docking it at random sites. It then tried 64 changes to the lowest. Another learned potential relaxed 144 more starts. DFT relaxed 5 of the proposed structures.", "known_errors": ["Against 9 binding energies of H, O and small molecules on Ru, Rh and Ir, derived from measurements, the mean absolute error was 0.33 eV (29% of the mean size) in rev-vdW-DF2, 0.49 (43%) in r²SCAN+rVV10, 0.33 (29%) in optB88-vdW and 0.29 (25%) in RPBE. In rev-vdW-DF2, all of them were too strong. RPBE's error is mostly that of NH₃ and two alkanes, which it binds too weakly or not at all. In rev-vdW-DF2, 7 differences between them of over 0.2 eV (0.61 on average) were 25% off, and 100% had the right sign. So rev-vdW-DF2 missed our pass mark (0.2 eV and 25%, with differences under 50% off and 85% right in sign). Trends between faces are barely tested. No measured case had a halogen, a precursor or a large ligand, or was on Mo or a compound.", "A random 75 early fragments were searched again, about three times as hard and from another seed. In rev-vdW-DF2 that found a state over 0.1 eV lower (3% of a mean formation energy) in 6 of them, by at most 0.8 eV. The larger ones among them had had about 50 to 65 starts on PET-MAD, where later ones have 112."], "first_starts_that_became_something_else_on_PET-MAD": {"SiHI* + I*": 25, "SiI2* + H*": 3, "SiH* + 2 I*": 3, "H* + 2 I* + Si*": 2, "others": 1}, "formation_energy_eV": {"reaction": "2 HI(g) + SiH4(g) → SiHI2* + 2.5 H2(g)", "rev-vdW-DF2": -3.23, "r²SCAN+rVV10": -3.42, "optB88-vdW": -3.19, "RPBE": -2.04, "range": "1.38 eV, 46% of their mean size (0.23 eV without RPBE)", "signs": "agree"}, "in_rev-vdW-DF2": {"bonded": "Si to 2 Rh; H to 1 Rh; I to 1 Si", "bonds_to_the_slab_Å": {"Si2–Rh(s)": [2.3, 2.44], "H3–Rh(s)": [1.91], "I4–Si(s)": [2.79]}, "own_bonds_Å": {"I1–Si2": 2.49, "Si2–H3": 1.6, "Si2–I4": 2.65}, "bader_charge_e": 0.15, "bader_charges_e": {"I1": -0.44, "Si2": 1.46, "H3": -0.51, "I4": -0.35}, "work_function_eV": {"clean": 4.84, "with_it": 4.69}, "d_band_centre_of_the_bonded_atoms_when_clean_eV": -2.06, "largest_move_of_a_slab_atom_Å": 0.22, "wavenumbers_cm-1": "24 27 38 64 80 105 251 280 385 572 817 1590", "poses_and_their_eV_above_it_on_the_structures_mesh": [["Si to 2 Rh; H to 1 Rh; I to 1 Si", 0.0], ["I to 1 Si (×2); Si to 2 Rh and 1 Si; H to 1 Rh", 0.31]], "structure_Å": "I1 0.00 0.00 2.85; Si2 -1.16 -1.63 1.36; H3 -0.37 -3.01 1.53; I4 -3.25 -2.42 2.78; Rh(s) -1.95 -0.96 -0.70; Rh(s) 0.09 -2.88 -0.32; Si(s) -3.95 -2.15 0.10"}, "doubts": ["Some of these results are doubtful; see the notes after them."], "notes_on_the_results": {"doubts": ["In DFT 3 of its 5 starts didn't stay whole, and the lowest of those became SiHI* + I*, so this minimum may be a high and short-lived one, whose energy is no guide to how strongly the face binds it."]}, "run_times": ["a search for a fragment's poses with the learned potential PET-MAD (100 atoms): 357 s on 16 vCPUs (AMD EPYC).", "relaxations with a learned potential, and not DFT (100 atoms): 12 s on one shared H100.", "rev-vdW-DF2 relaxation of a slab, 6 runs (96 to 100 atoms): 34 to 559 s each on 16 vCPUs (AMD EPYC, Intel Xeon).", "rev-vdW-DF2 single point on a slab, with a search for lower electronic states, 3 runs (96 to 100 atoms): 20 to 581 s each on 16 vCPUs (AMD EPYC, Intel Xeon).", "r²SCAN+rVV10 single point on a slab, with a search for lower electronic states, 2 runs (96 to 100 atoms): 98 to 125 s each on 16 vCPUs (AMD EPYC).", "optB88-vdW single point on a slab, with a search for lower electronic states, 2 runs (96 to 100 atoms): 34 to 135 s each on 16 vCPUs (AMD EPYC, Intel Xeon).", "RPBE single point on a slab, with a search for lower electronic states, 2 runs (96 to 100 atoms): 19 to 41 s each on 16 vCPUs (AMD EPYC).", "rev-vdW-DF2 force constants of an adsorbate by finite differences in the DFT code (100 atoms): 359 s on 16 vCPUs (AMD EPYC)."]}